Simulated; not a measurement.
{"formula": "Zr2Ni2Pd", "space_group": "P4/mbm", "property": "optical response and colour of a metal", "method": {"name": "r²SCAN", "program": "dft", "known_error": "In our tests on 21 metals, its reflectance near 633 nm missed the measured one by 4 percentage points in the median, but by 19 to 28 in copper, TiN and AuAl₂, and in an earlier test by 38 in VN."}, "notes": ["The spectrum is that of independent particles, without local fields or spin–orbit coupling. The free electrons' damping isn't calculated, but taken as 0.1 eV. The transitions between bands are smeared by 0.1 eV, and their lifetimes, which would smooth peaks and dips, are left out.", "A reflectance is a flat surface's at normal incidence, and the colour is that of its mirror reflection in daylight. They and ε are means over polarisations. The film is free-standing and has that mean ε, and the sunlight is AM1.5G. The sphere is far smaller than the wavelength, and a value for a range is a mean over photon energy. The dip is the lowest clear local minimum from 390 to 750 nm, and its place is only rough.", "The lowest plasmon is taken as the first energy at which ε₁ rises through zero with an ε₂ under 2, or under 5 if that zero is sharp. The strongest peak of energy loss can lie far higher. Over 8 eV ε₁ often grazes zero, so the plasmon can be many eV wide, and another zero could have counted. Its energy hasn't been tested against measurement."], "structure": {"cell": {"a": 6.968, "c": 3.273}, "sites": [["Zr", "4g", 0.1743, 0.6743, 0], ["Ni", "4h", 0.3748, 0.8748, 0.5], ["Pd", "2b", 0, 0, 0.5]], "relaxed_in": "r²SCAN", "starting_structure": "a calculated one from the Open Quantum Materials Database"}, "values": {"unscreened_plasma_energy_of_free_electrons_eV": 3.64, "least_unscreened_plasma_energy_over_polarisations_eV": 3.18, "polarisation_of_plasmon_and_onset": "along c", "lowest_plasmon_eV": 10.08, "interband_onset_eV": null, "reflectance_percent": {"450 nm": 51, "550 nm": 50, "633 nm": 55, "650 nm": 54}, "permittivity_at_633_nm": {"ε1": 1.8, "ε2": 20}, "dip_in_reflectance": {"wavelength_nm": 510, "reflectance_percent": 49}, "interband_ε2": {"0.5 eV": 79, "0.75 eV": 60, "1 eV": 36, "1.25 eV": 28, "1.5 eV": 28, "2 eV": 20, "3 eV": 18, "5 eV": 9.2}, "colour_CIELAB": {"L*": 77, "a*": 5, "b*": 1, "C*": 5}, "sunlight_absorbed_by_an_opaque_piece_percent": 42, "daylight_through_a_10_nm_film_percent": 24, "width_of_hyperbolic_range_eV": 0.0, "absorption_of_a_small_sphere_in_water_um2_per_um3": {"400 to 700 nm": 13, "700 to 1350 nm": 5.4}, "mean_interband_ε2_from_800_to_2500_nm": 43}, "ground_state": {"method": "r²SCAN", "program": "dft", "energy_above_hull_meV_per_atom": 0, "magnetic_order": "none"}, "notes_on_the_results": {"notes": ["The free electrons' plasma energy is 3.64 eV (3.2 across c and 4.4 along c). The plasmon is given for light polarised along c, where the crystal conducts best. That polarisation's ε₁ first rises through zero at 0.57 eV, but with an ε₂ of 75 that is too damped to count as a plasmon. The lowest zero that is sharp, or has little loss, is the plasmon at 10.08 eV.", "For light polarised along c, the ε₂ of the transitions between bands is already over 1 at 0.3 eV, the lowest energy that is looked at, so no onset is given. A clear window, in which it stays under 1 just above the plasmon, is looked for only where the plasmon lies under 5 eV.", "At 633 nm, by axis, ε is 7.6 + 21i across c and −9.9 + 19i along c. Depending on the polarisation, it reflects 50% across c and 65% along c, a contrast of 15 points.", "The absorption of a small sphere of it in water has no strong, clear peak between 0.5 and 5 eV, but rises to 58 μm² per μm³ by 5 eV. The sphere's plasmon needs ε₁ near −3.5 and a small ε₂.", "From 1.34 eV to 2.29 eV, ε₁ is negative for one polarisation and positive for another, and that is the widest of several such stretches. But to count as hyperbolic it has to be larger in size than ε₂ in both, and no such range is 0.05 eV wide. Within that stretch it comes nearest at 1.88 eV, where ε is 7.3 + 18i across c and −12 + 21i along c."]}, "run_times": {"this_property": ["r²SCAN single point with independent-particle optics (10 atoms, 400 k-points, 200-point k-mesh for the optics, 179 bands, k·p interpolation between the k-points): 2.1 min on 4 vCPUs (AMD EPYC)."]}}